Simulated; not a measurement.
{"pair": "Ti–Sn", "atomic_numbers": [22, 50], "series": ["Short-range repulsion between Ti and another atom", "Short-range repulsion between Sn and another atom"], "about": "The energy of two neutral atoms as they're pushed together, over that of the separate atoms in the same method. It sets how an ion scatters and slows in plasma etching, sputtering and implantation. Each value is that of the lowest electronic state found with the nuclei at rest. A real collision can be too fast to stay in that state, and can eject electrons, and in a solid the neighbours change the last few eV.", "method": "All-electron calculations in PySCF, spin-unrestricted, with scalar relativity (spin-free X2C), Gaussian nuclei, density fitting and no spin–orbit coupling. The basis is Dyall's uncontracted all-electron triple-zeta one, to which we added even-tempered diffuse functions, and d and f functions in its gaps. It has no counterpoise correction. Of the functionals, r²SCAN is the main one, and only ωB97M-V has a term for dispersion.", "search": "At each distance r²SCAN searched the spins and the numbers of filled σ, π, δ and φ orbitals, in the like double-zeta basis, with real orbitals and the symmetry C2v. It moved one electron at a time, tried the neighbouring distances' configurations and orbitals, and tried opposite spins on the two atoms. The other methods ranked up to twelve of its configurations within 2 eV of its lowest, in that basis. Its own lowest few and each of theirs were then run in the triple-zeta basis, where each method gives its lowest. They all start from r²SCAN's orbitals, so they can miss a state that it puts higher or lacks, as where Hartree–Fock would part the two spins further, or slide into another of the same symmetry. No solution's stability was tested, so one may be a saddle point, and too high. For each free atom, up to eight within 2 eV were run in every method. A d-block atom was also run from every high-spin filling of its s and d orbitals, and of their hybrids. Under about 100 eV, Hartree–Fock then made a like search of its own for the pair, and gives the lower of its two results. MP2 and CCSD(T) weren't run on that search's states.", "correlated_methods": "CCSD(T) is unrestricted MP2 in the triple-zeta basis, plus the difference between CCSD(T) and MP2 in the double-zeta one, without its highest empty orbitals. For the pair it's the lowest over the configurations that are lowest in r²SCAN, ωB97M-V or MP2. A run with an amplitude over 0.6 has broken down, and isn't counted, for the pair or for an atom. CCSD(T) also needs the same Hartree–Fock determinant in both bases. So under 100 eV it isn't given where a jump in the difference between their MP2 correlation energies suggests otherwise, as at about 0.2% of points. MP2 and CCSD(T) correlate the outer 34 of the 72 electrons, and are given only at distances where a gap still lies between those and the rest. In MP2 tests of four heavy pairs that freeze shallow shells, that raised the repulsion by up to 4% at 20 to 110 eV, and by up to 16% at a few eV.", "formulas": "ZBL, Kr–C and Molière aren't calculations of this pair. They're the general screened Coulomb formulas that simulators of sputtering and implantation use, with the last two on Firsov's screening length, as in SDTrimSP's manual (Mutzke et al., report IPP 2019-02).", "numerical_checks": "A sample of 89 pairs was searched again, about twice as widely. Atoms with open d shells are the hardest to search, and there is one such atom in 39 of those pairs, and two in 14. Of the sample's 1845 distances, the second search was over 0.05 eV lower at 5 (at worst by 0.08 eV, for Mg–La at 2.2 Å, or 4% of its energy of 2.11 eV), and the first at 4 (at worst by 0.12 eV, for Br–Zr at 2 Å, or 7.1% of its energy of -1.67 eV). At 24 test geometries of 12 pairs, a much finer grid, exact integrals on the same density, and dropping fewer nearly dependent functions each moved r²SCAN's repulsion by at most 0.004 eV, and at most 0.7%.", "lab_check": "This sort of pair hasn't been checked against measurements, which we have only for pairs of noble gases. Pairs of noble gases missed our check against 26 curves of 14 pairs, which were fitted to the scattering of fast beams between 1954 and 1974, and mostly come from one review (Leonas, Sov. Phys. Usp. 15, 266 (1973)). At the middles of those curves, from 0.4 to 78 eV, r²SCAN's closest approach is off by a mean 5.4% (the mark was 5%, the signed mean is +3.7% and the worst 13%), CCSD(T)'s by 5.4% and the ZBL formula's by 9.7%. In its changes between pairs, of a mean 0.61 Å, r²SCAN is off by 21% (the mark was a third), with the right sign in 219 of the 222 over 0.1 Å.", "doubts": ["CCSD(T) puts the free Ti atom's configuration that is lowest in r²SCAN 0.9 eV over another. So the two methods' curves end in unlike atoms, and r²SCAN's last few eV are less sure, as are the formulas' errors against them.", "Some of these results are doubtful; see the notes after them."], "free_atoms_in_r²SCAN": {"Ti": {"spin": 4, "highest_filled_level_eV": -2.77, "spin_in_other_methods": {"PBE0": 2, "ωB97M-V": 2, "Hartree–Fock": 2, "MP2": 2, "CCSD(T)": 2}}, "Sn": {"spin": 2, "highest_filled_level_eV": -4.41}}, "energies_eV": [{"distance_Å": 0.25, "r²SCAN": 11222.1, "LDA": 11194.5, "PBE0": 11216.5, "ωB97M-V": 11222.9, "Hartree–Fock": 11240.2, "MP2": 11232.0, "CCSD(T)": 11233.7, "ZBL": 11231.0, "Kr–C": 10902.6, "Molière": 10960.0}, {"distance_Å": 0.3, "r²SCAN": 7270.9, "LDA": 7249.8, "PBE0": 7266.5, "ωB97M-V": 7271.3, "Hartree–Fock": 7282.9, "MP2": 7275.9, "CCSD(T)": 7277.3, "ZBL": 7260.4, "Kr–C": 7082.5, "Molière": 7388.4}, {"distance_Å": 0.35, "r²SCAN": 4898.3, "LDA": 4881.1, "PBE0": 4895.1, "ωB97M-V": 4898.9, "Hartree–Fock": 4908.3, "MP2": 4901.9, "CCSD(T)": 4903.3, "ZBL": 4900.8, "Kr–C": 4792.6, "Molière": 5211.3}, {"distance_Å": 0.4, "r²SCAN": 3432.2, "LDA": 3416.9, "PBE0": 3429.6, "ωB97M-V": 3432.8, "Hartree–Fock": 3441.9, "MP2": 3435.7, "CCSD(T)": 3436.9, "ZBL": 3421.5, "Kr–C": 3345.9, "Molière": 3794.0}, {"distance_Å": 0.45, "r²SCAN": 2485.4, "LDA": 2471.8, "PBE0": 2483.3, "ωB97M-V": 2486.2, "Hartree–Fock": 2495.3, "MP2": 2489.0, "CCSD(T)": 2490.2, "ZBL": 2454.4, "Kr–C": 2395.4, "Molière": 2825.7}, {"distance_Å": 0.5, "r²SCAN": 1851.6, "LDA": 1840.0, "PBE0": 1850.1, "ωB97M-V": 1853.0, "Hartree–Fock": 1861.0, "MP2": 1855.0, "CCSD(T)": 1856.7, "ZBL": 1800.0, "Kr–C": 1751.0, "Molière": 2140.1}, {"distance_Å": 0.6, "r²SCAN": 1037.7, "LDA": 1028.7, "PBE0": 1036.4, "ωB97M-V": 1038.8, "Hartree–Fock": 1046.0, "MP2": 1039.5, "CCSD(T)": 1041.0, "ZBL": 1019.8, "Kr–C": 983.9, "Molière": 1271.9}, {"distance_Å": 0.7, "r²SCAN": 597.9, "LDA": 591.1, "PBE0": 597.2, "ωB97M-V": 599.1, "Hartree–Fock": 605.3, "MP2": 598.8, "CCSD(T)": 600.4, "ZBL": 608.8, "Kr–C": 582.5, "Molière": 780.9}, {"distance_Å": 0.8, "r²SCAN": 367.3, "LDA": 361.9, "PBE0": 366.9, "ωB97M-V": 368.5, "Hartree–Fock": 374.1, "MP2": 367.5, "CCSD(T)": 369.2, "ZBL": 377.8, "Kr–C": 358.5, "Molière": 490.2}, {"distance_Å": 0.9, "r²SCAN": 237.4, "LDA": 233.0, "PBE0": 237.2, "ωB97M-V": 238.4, "Hartree–Fock": 243.8, "MP2": 237.4, "CCSD(T)": 238.9, "ZBL": 241.7, "Kr–C": 227.2, "Molière": 312.8}, {"distance_Å": 1.0, "r²SCAN": 158.7, "LDA": 154.7, "PBE0": 158.4, "ωB97M-V": 159.5, "Hartree–Fock": 164.8, "MP2": 158.4, "CCSD(T)": 159.9, "ZBL": 158.4, "Kr–C": 147.2, "Molière": 202.1}, {"distance_Å": 1.1, "r²SCAN": 107.1, "LDA": 103.4, "PBE0": 106.9, "ωB97M-V": 107.8, "Hartree–Fock": 113.3, "MP2": 106.6, "CCSD(T)": 108.2, "ZBL": 106.1, "Kr–C": 97.03, "Molière": 131.9}, {"distance_Å": 1.2, "r²SCAN": 71.54, "LDA": 68.15, "PBE0": 71.52, "ωB97M-V": 72.27, "Hartree–Fock": 77.59, "MP2": 71.35, "CCSD(T)": 72.57, "ZBL": 72.4, "Kr–C": 64.78, "Molière": 86.84}, {"distance_Å": 1.3, "r²SCAN": 47.68, "LDA": 44.62, "PBE0": 47.72, "ωB97M-V": 48.34, "Hartree–Fock": 53.23, "MP2": 47.77, "CCSD(T)": 48.6, "ZBL": 50.24, "Kr–C": 43.69, "Molière": 57.56}, {"distance_Å": 1.4, "r²SCAN": 31.43, "LDA": 28.88, "PBE0": 31.74, "ωB97M-V": 32.38, "Hartree–Fock": 36.33, "MP2": 31.88, "CCSD(T)": 32.44, "ZBL": 35.42, "Kr–C": 29.71, "Molière": 38.38}, {"distance_Å": 1.5, "r²SCAN": 20.48, "LDA": 18.2, "PBE0": 20.83, "ωB97M-V": 21.42, "Hartree–Fock": 25.07, "MP2": 20.51, "CCSD(T)": 21.4, "ZBL": 25.32, "Kr–C": 20.34, "Molière": 25.72}, {"distance_Å": 1.6, "r²SCAN": 13.24, "LDA": 11.17, "PBE0": 13.6, "ωB97M-V": 14.16, "Hartree–Fock": 17.53, "MP2": 13.41, "CCSD(T)": 14.09, "ZBL": 18.34, "Kr–C": 14.0, "Molière": 17.32}, {"distance_Å": 1.8, "r²SCAN": 5.125, "LDA": 3.256, "PBE0": 5.396, "ωB97M-V": 5.943, "Hartree–Fock": 8.881, "MP2": 4.695, "CCSD(T)": 5.575, "ZBL": 9.968, "Kr–C": 6.72, "Molière": 7.938}, {"distance_Å": 2.0, "r²SCAN": 1.241, "LDA": -0.508, "PBE0": 1.46, "ωB97M-V": 2.037, "Hartree–Fock": 4.227, "MP2": 0.112, "CCSD(T)": 1.513, "ZBL": 5.633, "Kr–C": 3.27, "Molière": 3.684}, {"distance_Å": 2.2, "r²SCAN": -0.691, "LDA": -2.148, "PBE0": -0.402, "ωB97M-V": 0.059, "Hartree–Fock": 1.488, "MP2": 0.269, "CCSD(T)": 0.099, "ZBL": 3.286, "Kr–C": 1.608, "Molière": 1.727}, {"distance_Å": 2.4, "r²SCAN": -1.608, "LDA": -2.766, "PBE0": -1.503, "ωB97M-V": -1.013, "Hartree–Fock": 0.093, "MP2": -2.534, "CCSD(T)": -1.226, "ZBL": 1.964, "Kr–C": 0.798, "Molière": 0.816}], "closest_approach": {"about": "The turning point of a head-on collision with that energy in the centre-of-mass frame, by interpolating each method's energies.", "values": [{"energy_eV": 1, "distance_Å": {"r²SCAN": 2.019, "LDA": 1.9, "PBE0": 2.038, "ωB97M-V": 2.089, "Hartree–Fock": 2.245, "MP2": 1.92, "CCSD(T)": 2.059, "ZBL": 2.674, "Kr–C": 2.335, "Molière": 2.346}, "formulas'_errors_in_%_of_r²SCAN's_distance": {"ZBL": 32.5, "Kr–C": 15.7, "Molière": 16.2}, "of_the_methods_but_Hartree–Fock": {"spread_in_%_of_r²SCAN's_distance": 9.4, "against_ZBL": "all stop the atoms closer together"}}, {"energy_eV": 3, "distance_Å": {"r²SCAN": 1.892, "LDA": 1.81, "PBE0": 1.903, "ωB97M-V": 1.936, "Hartree–Fock": 2.078, "MP2": 1.85, "CCSD(T)": 1.903, "ZBL": 2.235, "Kr–C": 2.024, "Molière": 2.054}, "formulas'_errors_in_%_of_r²SCAN's_distance": {"ZBL": 18.1, "Kr–C": 7.0, "Molière": 8.6}, "of_the_methods_but_Hartree–Fock": {"spread_in_%_of_r²SCAN's_distance": 6.7, "against_ZBL": "all stop the atoms closer together"}}, {"energy_eV": 10, "distance_Å": {"r²SCAN": 1.663, "LDA": 1.622, "PBE0": 1.67, "ωB97M-V": 1.682, "Hartree–Fock": 1.766, "MP2": 1.663, "CCSD(T)": 1.678, "ZBL": 1.799, "Kr–C": 1.691, "Molière": 1.74}, "formulas'_errors_in_%_of_r²SCAN's_distance": {"ZBL": 8.2, "Kr–C": 1.7, "Molière": 4.7}, "of_the_methods_but_Hartree–Fock": {"spread_in_%_of_r²SCAN's_distance": 3.7, "against_ZBL": "all stop the atoms closer together"}}, {"energy_eV": 30, "distance_Å": {"r²SCAN": 1.411, "LDA": 1.391, "PBE0": 1.414, "ωB97M-V": 1.419, "Hartree–Fock": 1.451, "MP2": 1.414, "CCSD(T)": 1.419, "ZBL": 1.449, "Kr–C": 1.397, "Molière": 1.461}, "formulas'_errors_in_%_of_r²SCAN's_distance": {"ZBL": 2.7, "Kr–C": -1.0, "Molière": 3.6}, "of_the_methods_but_Hartree–Fock": {"spread_in_%_of_r²SCAN's_distance": 2.0, "against_ZBL": "all stop the atoms closer together"}}, {"energy_eV": 100, "distance_Å": {"r²SCAN": 1.117, "LDA": 1.108, "PBE0": 1.117, "ωB97M-V": 1.119, "Hartree–Fock": 1.133, "MP2": 1.116, "CCSD(T)": 1.12, "ZBL": 1.115, "Kr–C": 1.093, "Molière": 1.166}, "formulas'_errors_in_%_of_r²SCAN's_distance": {"ZBL": -0.2, "Kr–C": -2.2, "Molière": 4.4}, "of_the_methods_but_Hartree–Fock": {"spread_in_%_of_r²SCAN's_distance": 1.1, "against_ZBL": "they disagree on the sign"}}, {"energy_eV": 300, "distance_Å": {"r²SCAN": 0.845, "LDA": 0.841, "PBE0": 0.845, "ωB97M-V": 0.846, "Hartree–Fock": 0.85, "MP2": 0.845, "CCSD(T)": 0.847, "ZBL": 0.851, "Kr–C": 0.838, "Molière": 0.909}, "formulas'_errors_in_%_of_r²SCAN's_distance": {"ZBL": 0.7, "Kr–C": -0.8, "Molière": 7.6}, "of_the_methods_but_Hartree–Fock": {"spread_in_%_of_r²SCAN's_distance": 0.6, "against_ZBL": "all stop the atoms closer together"}}, {"energy_eV": 1000, "distance_Å": {"r²SCAN": 0.607, "LDA": 0.605, "PBE0": 0.606, "ωB97M-V": 0.607, "Hartree–Fock": 0.608, "MP2": 0.607, "CCSD(T)": 0.607, "ZBL": 0.604, "Kr–C": 0.597, "Molière": 0.649}, "formulas'_errors_in_%_of_r²SCAN's_distance": {"ZBL": -0.5, "Kr–C": -1.6, "Molière": 6.9}, "of_the_methods_but_Hartree–Fock": {"spread_in_%_of_r²SCAN's_distance": 0.4, "against_ZBL": "all stop the atoms farther apart"}}, {"energy_eV": 3000, "distance_Å": {"r²SCAN": 0.4203, "LDA": 0.4195, "PBE0": 0.4202, "ωB97M-V": 0.4203, "Hartree–Fock": 0.4208, "MP2": 0.4205, "CCSD(T)": 0.4205, "ZBL": 0.4193, "Kr–C": 0.416, "Molière": 0.4396}, "formulas'_errors_in_%_of_r²SCAN's_distance": {"ZBL": -0.2, "Kr–C": -1.0, "Molière": 4.6}, "of_the_methods_but_Hartree–Fock": {"spread_in_%_of_r²SCAN's_distance": 0.2, "against_ZBL": "all stop the atoms farther apart"}}]}, "momentum_transfer_cross_section": {"about": "The classical scattering integral of 1 − cos θ over the impact area, at that energy in the centre-of-mass frame, by our own quadrature. A calculated curve counts only where it's positive, so the pair's attraction is left out. The nuclear stopping is the energy that the moving atom loses to one at rest, integrated over the impact area, and so is that area times half its loss in a head-on collision. It's for the elements' mean masses, and leaves out electronic stopping.", "values": [{"energy_eV": 100, "area_Å²": {"r²SCAN": 4.58, "LDA": 4.51, "PBE0": 4.58, "ωB97M-V": 4.6, "Hartree–Fock": 4.74, "MP2": 4.6, "CCSD(T)": 4.61, "ZBL": 4.58, "Kr–C": 4.37, "Molière": 4.91}, "formulas'_errors_in_%_of_r²SCAN's_area": {"ZBL": -0.1, "Kr–C": -4.7, "Molière": 7.0}, "nuclear_stopping": {"Ti on Sn": {"energy_in_the_laboratory_eV": 140, "eV_Å²": {"r²SCAN": 263.0, "ZBL": 263.0}}, "Sn on Ti": {"energy_in_the_laboratory_eV": 348, "eV_Å²": {"r²SCAN": 653.0, "ZBL": 653.0}}}}, {"energy_eV": 300, "area_Å²": {"r²SCAN": 2.75, "LDA": 2.73, "PBE0": 2.75, "ωB97M-V": 2.76, "Hartree–Fock": 2.79, "MP2": 2.75, "CCSD(T)": 2.76, "ZBL": 2.74, "Kr–C": 2.66, "Molière": 3.09}, "formulas'_errors_in_%_of_r²SCAN's_area": {"ZBL": -0.5, "Kr–C": -3.5, "Molière": 12.3}, "nuclear_stopping": {"Ti on Sn": {"energy_in_the_laboratory_eV": 421, "eV_Å²": {"r²SCAN": 475.0, "ZBL": 472.0}}, "Sn on Ti": {"energy_in_the_laboratory_eV": 1044, "eV_Å²": {"r²SCAN": 1180.0, "ZBL": 1170.0}}}}, {"energy_eV": 1000, "area_Å²": {"r²SCAN": 1.43, "LDA": 1.42, "PBE0": 1.43, "ωB97M-V": 1.43, "Hartree–Fock": 1.44, "MP2": 1.43, "CCSD(T)": 1.43, "ZBL": 1.44, "Kr–C": 1.4, "Molière": 1.66}, "formulas'_errors_in_%_of_r²SCAN's_area": {"ZBL": 0.3, "Kr–C": -2.0, "Molière": 16.3}, "nuclear_stopping": {"Ti on Sn": {"energy_in_the_laboratory_eV": 1403, "eV_Å²": {"r²SCAN": 822.0, "ZBL": 825.0}}, "Sn on Ti": {"energy_in_the_laboratory_eV": 3480, "eV_Å²": {"r²SCAN": 2040.0, "ZBL": 2050.0}}}}, {"energy_eV": 3000, "area_Å²": {"r²SCAN": 0.734, "LDA": 0.731, "PBE0": 0.734, "ωB97M-V": 0.735, "Hartree–Fock": 0.736, "MP2": 0.735, "CCSD(T)": 0.735, "ZBL": 0.725, "Kr–C": 0.712, "Molière": 0.822}, "formulas'_errors_in_%_of_r²SCAN's_area": {"ZBL": -1.3, "Kr–C": -3.1, "Molière": 11.9}, "nuclear_stopping": {"Ti on Sn": {"energy_in_the_laboratory_eV": 4210, "eV_Å²": {"r²SCAN": 1270.0, "ZBL": 1250.0}}, "Sn on Ti": {"energy_in_the_laboratory_eV": 10440, "eV_Å²": {"r²SCAN": 3140.0, "ZBL": 3100.0}}}}]}, "electronic_states": {"about": "In r²SCAN. The screening is the energy as a share of the bare nuclei's repulsion. The spin is the excess of electrons with one spin over those with the other, or 2S. Where S² is well over S(S + 1), the determinant mixes several spin states, and its spin needn't be the true ground state's. Other methods' spins are given where their lowest configuration's differs. A dipole is positive if the second atom's end is. The next configuration's energy is over the lowest's, and is given only where one that was run lies within 1 eV. It has to differ in its numbers of σ, π, δ or φ electrons, or of doubly filled orbitals.", "values": [{"distance_Å": 0.25, "screening": 0.177, "electrons": "28 σ, 29 π, 12 δ, 3 φ", "spin": 2, "S²": 2.01, "highest_filled_level_eV": -2.69, "dipole_D": 0.14, "starts_tried": 26}, {"distance_Å": 0.3, "screening": 0.138, "electrons": "30 σ, 30 π, 12 δ", "spin": 2, "S²": 2.01, "highest_filled_level_eV": -4.83, "dipole_D": 1.93, "starts_tried": 16}, {"distance_Å": 0.35, "screening": 0.108, "electrons": "29 σ, 31 π, 12 δ", "spin": 2, "S²": 2.01, "highest_filled_level_eV": -4.54, "dipole_D": 1.41, "next_configuration_eV": 0.71, "starts_tried": 16}, {"distance_Å": 0.4, "screening": 0.0867, "electrons": "28 σ, 32 π, 12 δ", "spin": 0, "S²": 0.0, "highest_filled_level_eV": -4.68, "dipole_D": -2.27, "spin_in_other_methods": {"Hartree–Fock": 2}, "next_configuration_eV": 0.07, "starts_tried": 12}, {"distance_Å": 0.45, "screening": 0.0706, "electrons": "28 σ, 32 π, 12 δ", "spin": 0, "S²": 0.0, "highest_filled_level_eV": -4.56, "dipole_D": -2.76, "spin_in_other_methods": {"Hartree–Fock": 2}, "next_configuration_eV": 0.32, "starts_tried": 9}, {"distance_Å": 0.5, "screening": 0.0584, "electrons": "29 σ, 31 π, 12 δ", "spin": 2, "S²": 2.01, "highest_filled_level_eV": -3.9, "dipole_D": -5.02, "spin_in_other_methods": {"Hartree–Fock": 4, "MP2": 4, "CCSD(T)": 4}, "next_configuration_eV": 0.02, "starts_tried": 18}, {"distance_Å": 0.6, "screening": 0.0393, "electrons": "30 σ, 30 π, 12 δ", "spin": 2, "S²": 2.02, "highest_filled_level_eV": -3.74, "dipole_D": -3.63, "starts_tried": 22}, {"distance_Å": 0.7, "screening": 0.0264, "electrons": "30 σ, 30 π, 12 δ", "spin": 2, "S²": 2.02, "highest_filled_level_eV": -3.39, "dipole_D": -2.47, "starts_tried": 22}, {"distance_Å": 0.8, "screening": 0.0186, "electrons": "30 σ, 30 π, 12 δ", "spin": 2, "S²": 2.02, "highest_filled_level_eV": -2.42, "dipole_D": -1.8, "next_configuration_eV": 0.1, "starts_tried": 19}, {"distance_Å": 0.9, "screening": 0.0135, "electrons": "30 σ, 31 π, 11 δ", "spin": 2, "S²": 2.02, "highest_filled_level_eV": -3.88, "dipole_D": -3.67, "next_configuration_eV": 0.63, "starts_tried": 20}, {"distance_Å": 1.0, "screening": 0.01, "electrons": "30 σ, 31 π, 11 δ", "spin": 2, "S²": 2.02, "highest_filled_level_eV": -3.9, "dipole_D": -4.51, "next_configuration_eV": 0.82, "starts_tried": 22}, {"distance_Å": 1.1, "screening": 0.00744, "electrons": "30 σ, 32 π, 10 δ", "spin": 2, "S²": 2.12, "highest_filled_level_eV": -4.17, "dipole_D": -6.36, "spin_in_other_methods": {"Hartree–Fock": 4}, "next_configuration_eV": 0.31, "starts_tried": 28}, {"distance_Å": 1.2, "screening": 0.00542, "electrons": "30 σ, 32 π, 10 δ", "spin": 2, "S²": 2.15, "highest_filled_level_eV": -4.05, "dipole_D": -6.01, "spin_in_other_methods": {"Hartree–Fock": 6}, "next_configuration_eV": 0.55, "starts_tried": 29}, {"distance_Å": 1.3, "screening": 0.00391, "electrons": "30 σ, 32 π, 10 δ", "spin": 2, "S²": 2.14, "highest_filled_level_eV": -3.68, "dipole_D": -5.58, "next_configuration_eV": 0.33, "starts_tried": 41}, {"distance_Å": 1.4, "screening": 0.00278, "electrons": "31 σ, 32 π, 9 δ", "spin": 2, "S²": 2.08, "highest_filled_level_eV": -4.14, "dipole_D": -2.82, "spin_in_other_methods": {"MP2": 0}, "next_configuration_eV": 0.74, "starts_tried": 31}, {"distance_Å": 1.5, "screening": 0.00194, "electrons": "31 σ, 32 π, 9 δ", "spin": 2, "S²": 2.06, "highest_filled_level_eV": -4.12, "dipole_D": -2.69, "spin_in_other_methods": {"MP2": 0}, "starts_tried": 30}, {"distance_Å": 1.6, "screening": 0.00134, "electrons": "31 σ, 32 π, 9 δ", "spin": 2, "S²": 2.07, "highest_filled_level_eV": -4.13, "dipole_D": -2.36, "next_configuration_eV": 0.37, "starts_tried": 40}, {"distance_Å": 1.8, "screening": 0.000582, "electrons": "31 σ, 32 π, 9 δ", "spin": 2, "S²": 2.14, "highest_filled_level_eV": -4.13, "dipole_D": -1.9, "spin_in_other_methods": {"Hartree–Fock": 4}, "next_configuration_eV": 0.16, "starts_tried": 36}, {"distance_Å": 2.0, "screening": 0.000157, "electrons": "32 σ, 31 π, 9 δ", "spin": 4, "S²": 6.08, "highest_filled_level_eV": -3.99, "dipole_D": -3.03, "spin_in_other_methods": {"LDA": 2, "PBE0": 2, "ωB97M-V": 2, "MP2": 0, "CCSD(T)": 0}, "next_configuration_eV": 0.03, "starts_tried": 36}, {"distance_Å": 2.2, "screening": -9.59e-05, "electrons": "32 σ, 31 π, 9 δ", "spin": 4, "S²": 6.15, "highest_filled_level_eV": -3.76, "dipole_D": -3.52, "spin_in_other_methods": {"LDA": 0}, "next_configuration_eV": 0.2, "starts_tried": 38}, {"distance_Å": 2.4, "screening": -0.000244, "electrons": "33 σ, 30 π, 9 δ", "spin": 4, "S²": 6.03, "highest_filled_level_eV": -4.06, "dipole_D": -2.78, "spin_in_other_methods": {"MP2": 0, "CCSD(T)": 0}, "next_configuration_eV": 0.16, "starts_tried": 52}]}, "convergence_with_the_basis": [{"distance_Å": 0.4, "r²SCAN_eV": {"double_zeta": 3473.9, "triple_zeta": 3432.2, "quadruple_zeta": 3426.0}, "triple_over_quadruple_in_%": 0.2}, {"distance_Å": 0.9, "r²SCAN_eV": {"double_zeta": 243.5, "triple_zeta": 237.4, "quadruple_zeta": 236.6}, "triple_over_quadruple_in_%": 0.4}, {"distance_Å": 1.4, "r²SCAN_eV": {"double_zeta": 31.7, "triple_zeta": 31.43, "quadruple_zeta": 31.38}, "triple_over_quadruple_in_%": 0.2}, {"distance_Å": 1.8, "r²SCAN_eV": {"double_zeta": 5.136, "triple_zeta": 5.125, "quadruple_zeta": 5.113}, "triple_over_quadruple_in_%": 0.2}], "against_VASP": {"about": "How close VASP's PAW files can come. These are other runs than those above: r²SCAN without spin and with Fermi smearing of 0.3 eV, for the pair and its atoms, so that both codes treat spin and occupations alike. The values are free energies. VASP had its PBE-made files, a cubic box of 11 Å and the stated cutoff. Its error is against PySCF with all electrons, and includes those of its frozen cores, its overlapping spheres, its cutoff and its box, and that of PySCF's basis. The box's reached 3.5% in tests with Cs, at 3 eV. VASP's error is given as a percentage only where the all-electron repulsion is over 3 eV. A null is a run that didn't converge or finish, as VASP's may not where its spheres overlap far.", "values": [{"distance_Å": 0.9, "all_electrons_eV": 236.3, "VASP_eV": {"Ti and Sn at 400 eV": 36.41, "Ti_pv and Sn_d at 400 eV": 125.5, "Ti_sv_GW and Sn_sv_GW at 900 eV": 289.3}, "error_in_%": {"Ti and Sn at 400 eV": -84.6, "Ti_pv and Sn_d at 400 eV": -46.9, "Ti_sv_GW and Sn_sv_GW at 900 eV": 22.4}}, {"distance_Å": 1.0, "all_electrons_eV": 157.6, "VASP_eV": {"Ti and Sn at 400 eV": 27.29, "Ti_pv and Sn_d at 400 eV": 78.38, "Ti_sv_GW and Sn_sv_GW at 900 eV": 179.0}, "error_in_%": {"Ti and Sn at 400 eV": -82.7, "Ti_pv and Sn_d at 400 eV": -50.3, "Ti_sv_GW and Sn_sv_GW at 900 eV": 13.6}}, {"distance_Å": 1.1, "all_electrons_eV": 106.2, "VASP_eV": {"Ti and Sn at 400 eV": 21.36, "Ti_pv and Sn_d at 400 eV": 52.21, "Ti_sv_GW and Sn_sv_GW at 900 eV": 112.8}, "error_in_%": {"Ti and Sn at 400 eV": -79.9, "Ti_pv and Sn_d at 400 eV": -50.8, "Ti_sv_GW and Sn_sv_GW at 900 eV": 6.2}}, {"distance_Å": 1.2, "all_electrons_eV": 71.06, "VASP_eV": {"Ti and Sn at 400 eV": 17.08, "Ti_pv and Sn_d at 400 eV": 37.12, "Ti_sv_GW and Sn_sv_GW at 900 eV": 72.78}, "error_in_%": {"Ti and Sn at 400 eV": -76.0, "Ti_pv and Sn_d at 400 eV": -47.8, "Ti_sv_GW and Sn_sv_GW at 900 eV": 2.4}}, {"distance_Å": 1.3, "all_electrons_eV": 47.02, "VASP_eV": {"Ti and Sn at 400 eV": 13.64, "Ti_pv and Sn_d at 400 eV": 27.74, "Ti_sv_GW and Sn_sv_GW at 900 eV": 47.47}, "error_in_%": {"Ti and Sn at 400 eV": -71.0, "Ti_pv and Sn_d at 400 eV": -41.0, "Ti_sv_GW and Sn_sv_GW at 900 eV": 1.0}}, {"distance_Å": 1.4, "all_electrons_eV": 30.78, "VASP_eV": {"Ti and Sn at 400 eV": 10.7, "Ti_pv and Sn_d at 400 eV": 21.01, "Ti_sv_GW and Sn_sv_GW at 900 eV": 30.88}, "error_in_%": {"Ti and Sn at 400 eV": -65.2, "Ti_pv and Sn_d at 400 eV": -31.7, "Ti_sv_GW and Sn_sv_GW at 900 eV": 0.3}}, {"distance_Å": 1.5, "all_electrons_eV": 19.89, "VASP_eV": {"Ti and Sn at 400 eV": 8.159, "Ti_pv and Sn_d at 400 eV": 15.56, "Ti_sv_GW and Sn_sv_GW at 900 eV": 19.89}, "error_in_%": {"Ti and Sn at 400 eV": -59.0, "Ti_pv and Sn_d at 400 eV": -21.8, "Ti_sv_GW and Sn_sv_GW at 900 eV": 0.0}}, {"distance_Å": 1.6, "all_electrons_eV": 12.58, "VASP_eV": {"Ti and Sn at 400 eV": 5.97, "Ti_pv and Sn_d at 400 eV": 10.98, "Ti_sv_GW and Sn_sv_GW at 900 eV": 12.56}, "error_in_%": {"Ti and Sn at 400 eV": -52.5, "Ti_pv and Sn_d at 400 eV": -12.7, "Ti_sv_GW and Sn_sv_GW at 900 eV": -0.2}}, {"distance_Å": 1.8, "all_electrons_eV": 4.171, "VASP_eV": {"Ti and Sn at 400 eV": 2.37, "Ti_pv and Sn_d at 400 eV": 4.16, "Ti_sv_GW and Sn_sv_GW at 900 eV": 4.162}, "error_in_%": {"Ti and Sn at 400 eV": -43.2, "Ti_pv and Sn_d at 400 eV": -0.3, "Ti_sv_GW and Sn_sv_GW at 900 eV": -0.2}}, {"distance_Å": 2.0, "all_electrons_eV": 0.134, "VASP_eV": {"Ti and Sn at 400 eV": -0.3, "Ti_pv and Sn_d at 400 eV": 0.225, "Ti_sv_GW and Sn_sv_GW at 900 eV": 0.135}}, {"distance_Å": 2.2, "all_electrons_eV": -1.687, "VASP_eV": {"Ti and Sn at 400 eV": -1.815, "Ti_pv and Sn_d at 400 eV": -1.629, "Ti_sv_GW and Sn_sv_GW at 900 eV": -1.678}}]}, "notes_on_the_results": {"doubts": ["At 2.2 Å a coupled-cluster amplitude is over 0.25, so one determinant describes the pair poorly, and MP2 and CCSD(T) are less sure there."]}, "run_times": ["a free atom's levels in PySCF, in r²SCAN and then Hartree–Fock, to choose its frozen core, 2 runs (1 atoms): 5 to 9 s each on 16 vCPUs (AMD EPYC).", "all-electron runs of a free atom in PySCF: a search of its configurations in r²SCAN, and then LDA, PBE0, ωB97M-V, Hartree–Fock, MP2 and CCSD(T), 2 runs (1 atoms): 44 to 135 s each on 16 vCPUs (AMD EPYC).", "all-electron runs of the pair at each distance in PySCF: a search of its configurations in r²SCAN, and then LDA, PBE0, ωB97M-V, Hartree–Fock, MP2 and CCSD(T) (2 atoms): 7,160 s on 32 vCPUs (Intel Xeon).", "a search of the pair's configurations, in all-electron Hartree–Fock in PySCF (2 atoms): 5,675 s on 16 vCPUs (AMD EPYC).", "all-electron runs of a free atom in PySCF, from each high-spin filling of its s and d orbitals: r²SCAN, LDA, PBE0, ωB97M-V, Hartree–Fock, MP2 and CCSD(T) (1 atoms): 83 s on 16 vCPUs (Intel Xeon).", "all-electron r²SCAN single points without spin in PySCF, of the pair and its atoms (2 atoms): 197 s on 16 vCPUs (AMD EPYC)."]}